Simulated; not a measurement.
{"formula": "Ga2Te3", "space_group": "I4_1md", "property": "lattice thermal conductivity", "of": {"temperature_K": 600}, "method": {"name": "the phonons' Boltzmann equation with three-phonon, four-phonon and isotope scattering, and wave-like tunnelling between branches, on forces from r²SCAN+rVV10", "program": "The DFT code, phono3py 4.13 and FourPhonon 1.3, with our own scripts for the force constants", "known_error": "In our test of r²SCAN near 300 K on 7 crystals with such strongly damped phonons, it was typically a factor of 1.4 from the measured value, and mostly too low."}, "notes": ["The conductivity is a mean over directions, for the perfect lattice as it is at 0 K, whether or not that survives to this temperature.", "The force constants were fitted to the forces in 128 randomly displaced supercells, with Born charges found by perturbation theory with r²SCAN.", "The strongest bonds set the cubic forces' share, which says little of a loosely held atom.", "The carriers' medians are weighted by the heat that each mode carries, and that of the free path needn't be the product of the other two. These medians follow whichever modes still carry the heat, so more scattering can raise them.", "Branches are counted from the lowest at each wavevector.", "The phonons' mesh has 810 wavevectors, and a listed mode's share of the heat is that of all its equivalent wavevectors together. The modes nearest Γ also stand for the longer waves that the mesh misses, so their shares, and those of the lowest frequencies, depend on the mesh. The four-phonon rates are sampled at random, so the lifetime and share of a mode that is scattered mostly that way can be far off.", "Tunnelling between branches is in the conductivity, and is left out of the shares of the heat and of the medians.", "An element's sites are numbered in the order in which the structure lists them.", "Wavevectors q are in the reciprocal axes of the conventional cell.", "The values leave out spin–orbit coupling.", "The remaining notes are on the crystal's structure and ground state.", "The gap in r²SCAN+rVV10 is typically 20 to 30% too narrow, by our tests.", "With spin–orbit coupling a gap in r²SCAN+rVV10 is usually too narrow, so it needn't be nearer the real one than the gap without."], "caution": "Some of these results are doubtful; see the notes after them.", "values": {"conductivity_W_per_m_K": 0.62, "conductivity_by_axis_W_per_m_K": {"a": 0.66, "b": 0.66, "c": 0.55}, "isotopically_pure_conductivity_W_per_m_K": 0.63, "conductivity_in_100_nm_grains_W_per_m_K": 0.49, "conductivity_by_axis_within_one_100_nm_grain_W_per_m_K": {"a": 0.54, "b": 0.54, "c": 0.41}, "frequency_below_which_heat_is_carried_in_100_nm_grains_cm-1": {"50%": 29, "90%": 106}, "percent_of_heat_by_the_lowest_three_branches_in_100_nm_grains": 52, "lattice_thermal_diffusivity_mm2_per_s": 0.53, "isochoric_heat_capacity_MJ_per_m3_K": 1.18, "heat_carriers": {"median_free_path_nm": 13, "median_speed_km_per_s": 1.4, "median_lifetime_ps": 9.9, "percent_of_heat_capacity_that_carries_half_the_heat": 0.75}, "frequency_below_which_heat_is_carried_cm-1": {"50%": 20, "90%": 102}, "percent_of_heat_by_frequency_cm-1": {"0 to 20": 49, "20 to 40": 15, "40 to 60": 8, "60 to 80": 10, "80 to 100": 6, "100 to 120": 8, "over 120": 3}, "percent_of_heat_by_branch": {"1": 14, "2": 30, "3": 19, "4": 1, "5": 2, "6": 2, "7 to 30": 32}, "modes_that_carry_the_most_heat": [{"branch": 2, "at": "q = (1/9, 0, 0)", "equivalent_wavevectors": 4, "frequency_cm-1": 9, "speed_km_per_s": 1.7, "lifetime_ps": 120, "percent_of_heat": 7.1}, {"branch": 3, "at": "q = (1/9, 0, 1/5)", "equivalent_wavevectors": 8, "frequency_cm-1": 20, "speed_km_per_s": 2.3, "lifetime_ps": 23, "percent_of_heat": 4.6}, {"branch": 2, "at": "q = (1/9, 0, 1/5)", "equivalent_wavevectors": 8, "frequency_cm-1": 13, "speed_km_per_s": 1.7, "lifetime_ps": 40, "percent_of_heat": 4.6}, {"branch": 3, "at": "q = (1/9, 0, 0)", "equivalent_wavevectors": 4, "frequency_cm-1": 16, "speed_km_per_s": 3.1, "lifetime_ps": 24, "percent_of_heat": 4.4}, {"branch": 3, "at": "q = (0, 0, 1/5)", "equivalent_wavevectors": 2, "frequency_cm-1": 15, "speed_km_per_s": 2.4, "lifetime_ps": 60, "percent_of_heat": 4.3}, {"branch": 2, "at": "q = (1/9, 1/9, 1/5)", "equivalent_wavevectors": 8, "frequency_cm-1": 16, "speed_km_per_s": 1.7, "lifetime_ps": 23, "percent_of_heat": 2.1}, {"branch": 1, "at": "q = (1/9, 0, 1/5)", "equivalent_wavevectors": 8, "frequency_cm-1": 9, "speed_km_per_s": 1.4, "lifetime_ps": 27, "percent_of_heat": 2.0}, {"branch": 1, "at": "q = (1/9, 1/9, 0)", "equivalent_wavevectors": 4, "frequency_cm-1": 11, "speed_km_per_s": 1.4, "lifetime_ps": 51, "percent_of_heat": 1.8}], "heat_capacity_weighted_anharmonic_linewidth_percent_of_frequency": 6.1, "that_linewidth_without_four_phonon_scattering_percent": 2.7, "cubic_forces_at_classical_thermal_displacements_percent_of_harmonic": 28, "four_phonon_percent_of_heat_carrying_phonons_scattering": 33, "tunnelling_percent_of_conductivity": 17}, "structure": {"cell": {"a": 7.691, "c": 11.708}, "sites": [["Ga", "8b", 0, 0.2319, 0], ["Te", "4a", 0, 0, 0.6173], ["Te", "8b", 0, 0.2449, 0.2236]], "relaxed_in": "r²SCAN+rVV10", "starting_structure": "a calculated one from the Alexandria database"}, "ground_state": {"method": "r²SCAN+rVV10", "program": "dft", "energy_above_hull_meV_per_atom": 32, "magnetic_order": "none"}, "notes_on_the_results": {"notes": ["The conductivity would be 54% higher without four-phonon scattering, and 1% lower in the relaxation-time approximation.", "Our own correction for the longest sound waves, which phono3py's mesh samples poorly, gives 12% of the conductivity.", "The grains' walls are taken to scatter every phonon. The conductivity in grains includes 0.11 W/(m K) of tunnelling, which was calculated again with the walls' scattering added to the modes' widths. The values by axis within one grain include tunnelling.", "Tunnelling isn't calculated again for the mean values without four-phonon scattering and with one isotope of each element, but is held at 0.10 W/(m K).", "By the fitted force constants, the lowest optical mode at Γ is 35 cm⁻¹, moving the atoms mostly perpendicular to c, with 94% of its kinetic energy on Te (83% on Te1 and 12% on Te2); and the lowest mode of the waves that double the cell, at q = (1/2, 0, 1/2), is 15 cm⁻¹, moving the atoms mostly perpendicular to c, with 79% of its kinetic energy on Te (44% on Te2 and 35% on Te1) and 21% on Ga. Under 40 cm⁻¹ the fit can be off by tens of cm⁻¹, and can hide a weak instability. A mode can be low because its atoms are heavy, so these shares needn't show which atom is held most loosely.", "At 600 K its phonons are strongly damped. Heat then also shifts their frequencies, which is left out, and can change the value by a third or more.", "A separate calculation of its harmonic spectrum, by frozen waves, found no imaginary mode at its own wavevectors.", "The remaining notes are on the crystal's structure and ground state.", "The crystal lies 32 meV per atom above another structure of this formula, one from the Materials Project in space group Cc."]}, "run_times": {"this_property": ["Drawing of randomly displaced supercells: 1 s on 4 vCPUs (AMD EPYC).", "r²SCAN+rVV10 single point, 122 runs: from 7 s (30 atoms, 6 k-points) to 34 s (50 atoms, 12 k-points) on 16 vCPUs (AMD EPYC), summing to 29 min.", "r²SCAN+rVV10 single point, 10 runs (30 atoms, 4 k-points): 15 to 22 s each on 4 vCPUs (AMD EPYC), summing to 3.0 min.", "r²SCAN DFPT permittivity and Born charges with their ground state (10 atoms, 75 k-points, 6×6×6 k-mesh for the density and further k-points of its own for the field's response): 45 s on 16 vCPUs (AMD EPYC).", "phono3py and FourPhonon, phonon Boltzmann transport with three-phonon scattering and randomly sampled four-phonon processes, after a fit of force constants to given forces (10 atoms, 810 three-phonon q-points): 2.2 min on 16 vCPUs (AMD EPYC).", "Together these used 8.8 vCPU-hours."]}}